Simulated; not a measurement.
{"formula": "BaEu2I6", "space_group": "P-31m", "property": "band gap", "method": {"name": "HSE06, without phonons or spin–orbit coupling, but for the values that name the coupling", "program": "our DFT code", "known_error": "In our tests on three rock-salt chalcogenides of divalent europium, HSE06's gap was 1 to 1.5 eV narrower than the measured one, and we have no test on its other compounds."}, "notes": ["The least direct gap is taken within one spin.", "With divalent europium this gap depends on the code: VASP's is usually about 0.3 eV narrower than our DFT code's.", "That is with the moments along c, and is only an estimate, since a magnet's band edges may be other states in the two methods.", "The remaining notes are on the crystal's structure and ground state.", "r²SCAN can make the volume of a compound of divalent Eu 5% too small.", "r²SCAN puts europium's filled 4f states too high, so the real gap may be much wider than r²SCAN's.", "r²SCAN+rVV10 can choose the wrong magnetic order, or give one to a crystal that really has none."], "caution": "The crystal's structure or ground state is in some doubt; see the notes after the results.", "values": {"band_gap_eV": 3.4, "gap_type": "indirect", "valence_top_at": "Γ", "conduction_bottom_at": "M", "least_direct_gap_eV": 3.46, "least_direct_gap_at": "M", "band_gap_with_spin_orbit_eV": 3.13}, "structure": {"cell": {"a": 8.18, "c": 7.37}, "sites": [["Ba", "1a", 0, 0, 0], ["Eu", "2d", "1/3", "2/3", 0.5], ["I", "6k", 0.3548, 0, 0.2489]], "relaxed_in": "r²SCAN+rVV10", "starting_structure": "a calculated one from the Alexandria database"}, "ground_state": {"method": "r²SCAN+rVV10", "program": "our DFT code", "energy_above_hull_meV_per_atom": 57, "band_gap_eV": 1.35, "band_gap_with_spin_orbit_eV": 1.09, "magnetic_order": "ferromagnetic", "kind_of_order_is_decided_in_this_method": false}, "notes_on_the_results": {"notes": ["Both edges belong to the majority spin.", "The gap with spin–orbit coupling is HSE06's, less the 0.27 eV that the coupling takes from the gap in r²SCAN+rVV10 on this structure.", "The remaining notes are on the crystal's structure and ground state.", "The magnetic order is undecided, since the lowest states are too close to rank with confidence.", "The gap depends on the order: in r²SCAN+rVV10 and on the same k-points, another state, with opposed spins and no net moment, has a gap that is 0.10 eV wider."]}, "run_times": {"this_property": ["Our DFT code, HSE06 single point with band energies (9 atoms, 3×3×3 k-mesh, bands at 3 k-points, spin-polarised): 78 s on 16 vCPUs (Intel Xeon)."]}}